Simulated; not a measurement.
{"fragment": "TiCl4", "formula": "TiCl4", "covered_by": "Al*, 24 in the cell, or 17.5 a nm²", "face": "γ-TiAl(110)", "about": "Part of a network of reactions for the thermal atomic layer deposition of TiAl on itself. The slab was cut from the crystal at rev-vdW-DF2's lattice (a = 2.808, c = 4.064 Å), and is 8.4 Å thick, with its lowest 57% of atoms held and Al outermost. Its indices are those of the usual four-atom cell, whose a is √2 times that one. In rev-vdW-DF2 it had the lowest surface energy, by only 1 to 3%, of 8 endings of 5 low-index faces that aren't polar, each in its smallest cell, at chemical potentials midway between those of the film's equilibria with its two neighbouring solids. In rev-vdW-DF2's tests of this slab with Cl, CO and an adatom, a finer k-mesh than the energies' moved an energy of adsorption by up to 0.02 eV (1.3%), a wider cell (where the site was the same) by 0.02 eV (1.4%), and more held layers by 0.09 eV (6.0%), where the percentages are of those energies' mean size. The film is taken to be this form of the crystal, though it may grow in another, or be amorphous. The clean slab has no moment in rev-vdW-DF2, but r²SCAN+rVV10 has a magnetic state that is 5 meV an atom lower, which isn't used.", "method": "Plane-wave PAW DFT in our DFT code. rev-vdW-DF2 made the structures and vibrations, from starts that learned potentials proposed, and r²SCAN+rVV10, optB88-vdW and RPBE are single points on those structures. optB88-vdW is close kin to rev-vdW-DF2, so their agreement shows little. RPBE has no dispersion, so it binds large fragments too weakly, to the slab and to each other. A star marks what is adsorbed. Energies are electronic, with no zero-point energy unless they say so. PET-MAD ran with D3 dispersion. The slab is Al48Ti36, with its lowest 48 atoms held, in a cell of 1.37 nm² by 30 Å, with a dipole correction. Its k-mesh is 2×2 shifted for structures and 3×3 for energies, which are extrapolated from a Gaussian smearing of 0.2 eV. Each energy had a search for lower electronic states. rev-vdW-DF2's also tested for a magnet, and the other methods have spin only where it found one. In a bond or a structure the slab's atoms are marked (s) and the layer's (l), and z is from the slab's highest atom under the layer alone. Atoms count as bonded within 1.22 times the sum of their covalent radii plus 0.1 Å, and hollows of different stacking aren't told apart. Wavenumbers are with the slab held still, so by the reduced mass the stretch of a bond to one of its atoms is too low, by up to about half where that atom is much the lighter. The layer is held still too, so the stretch of a heavy atom's bond to one of its light atoms can be several times too low. The layer serves as the surface. Its atoms stay near their places in the lowest arrangement found in which all touch the slab, and none of the slab's moves by over about 1.8 Å. Each energy is taken against that layer alone. Whatever the equation names is added to the whole layer. Whether such a layer would form, or last at a process's temperature, isn't tested here.", "the_layer_alone_in_rev-vdW-DF2": {"copies_by_their_bonds": {"Al to 4 Al and 1 Ti": 12, "Al to 1 Al": 12}, "contacts_of_bonding_length_between_copies": {"Al–Al": 72}}, "known_errors": ["Against 9 binding energies of H, O and small molecules on Ru, Rh and Ir, derived from measurements, the mean absolute error was 0.33 eV (29% of the mean size) in rev-vdW-DF2, 0.49 (43%) in r²SCAN+rVV10, 0.33 (29%) in optB88-vdW and 0.29 (25%) in RPBE. In rev-vdW-DF2, all of them were too strong. RPBE's error is mostly that of NH₃ and two alkanes, which it binds too weakly or not at all. In rev-vdW-DF2, 7 differences between them of over 0.2 eV (0.61 on average) were 25% off, and 100% had the right sign. So rev-vdW-DF2 missed our pass mark (0.2 eV and 25%, with differences under 50% off and 85% right in sign). Trends between faces are barely tested. No measured case had a halogen, a precursor or a large ligand, or was on Mo or a compound.", "In all 26 whole reactions that were checked against tabulated enthalpies (of metal halides, carbonyls and RuO₄), all four methods put the way from the gaseous precursor to the film too far uphill, by a mean 1.6 to 1.9 eV a molecule (47% to 57% of the mean size). Their spread doesn't show this error, and how it's shared among the steps is unknown.", "That check is of clean faces. Among spectators only two values were checked, water's binding among O on Ru and CO's barrier to burning among O on Rh (with 0.44 of a layer, against the measured 0.5), and the mean absolute error was 0.18 eV (20% of the mean size) in rev-vdW-DF2, 0.33 (37%) in r²SCAN+rVV10, 0.18 (21%) in optB88-vdW and 0.27 (30%) in RPBE. These are too few for a pass.", "A lower arrangement may exist. A fragment that is no step's reactant has seldom had such a start.", "Of 161 random states and tops on covered faces, a search twice as long from another seed found one lower by over 0.1 eV for 29 (18%), by 1.12 eV at most, and only a higher one for 25. It found one for 1 of the 2 that had none.", "In 14 random cases with no spin in the narrower cells, VASP's r²SCAN+rVV10 gave the saddles' heights over their two ends within 0.008 eV of this program's on average (1.0% of their mean size), and 0.04 eV at worst."], "search": "The learned potential PET-MAD relaxed 112 starts, and then 96 changes to the lowest. The starts brought the free molecule down onto the layer, so a lower form may lie behind a barrier. Another learned potential relaxed the lowest again, with more starts. DFT relaxed 6 of the proposed structures. The given state is from one that was taken from the path of a step.", "reaction": "TiCl4(g) → TiCl4*", "its_energy_eV": {"clean": {"rev-vdW-DF2": -2.45, "r²SCAN+rVV10": -2.63, "optB88-vdW": -2.5, "RPBE": -1.27}}, "in_rev-vdW-DF2": {"bonded": "Ti to 5 Al; Cl to 1 Al (×4)", "bonded_on_the_clean_face": "Ti to 4 Al and 1 Ti; Cl to 1 Al (×4)", "bonds_to_the_slab_Å": {"Ti1–Al(l)": [2.77, 2.92, 2.92, 2.93, 2.94], "Cl2–Al(l)": [2.3], "Cl3–Al(l)": [2.3], "Cl4–Al(l)": [2.3], "Cl5–Al(l)": [2.3]}, "own_bonds_Å": {"Ti1–Cl2": 2.47, "Ti1–Cl3": 2.47, "Ti1–Cl4": 2.47, "Ti1–Cl5": 2.47}, "bader_charge_e": -1.84, "bader_charges_e": {"Ti1": 1.27, "Cl2": -0.78, "Cl3": -0.78, "Cl4": -0.78, "Cl5": -0.78}, "work_function_eV": {"the_layer_alone": 4.44, "with_it": 4.54}, "moment_of_the_cell_μB": 0.67}, "notes_on_the_results": {"doubts": ["TiCl4* has a moment, but r²SCAN+rVV10 would make the whole slab a magnet. So that method ran without spin, and its energy includes rev-vdW-DF2's change with spin, of -0.02 eV."]}, "run_times": ["a search for a fragment's layers with the learned potential PET-MAD (114 atoms): 3,559 s on 16 vCPUs (AMD EPYC).", "anneals by molecular dynamics, and relaxations with a learned potential, and not DFT (108 atoms): 106 s on one shared H100.", "relaxations with a learned potential, and not DFT, 2 runs (108 to 113 atoms): 1 to 21 s each on one shared H100.", "rev-vdW-DF2 relaxation of a slab in our DFT code, 8 runs (108 to 113 atoms): 40 to 780 s each on 16 vCPUs (AMD EPYC, Intel Xeon).", "rev-vdW-DF2 single point on a slab in our DFT code, with a search for lower electronic states, 4 runs (108 to 113 atoms): 25 to 504 s each on 16 vCPUs (AMD EPYC, Intel Xeon).", "a search for a fragment's poses with the learned potential PET-MAD (113 atoms): 604 s on 16 vCPUs (Intel Xeon).", "r²SCAN+rVV10 single point on a slab in our DFT code, with a search for lower electronic states, 2 runs (108 to 113 atoms): 164 to 521 s each on 16 vCPUs (AMD EPYC, Intel Xeon).", "optB88-vdW single point on a slab in our DFT code, with a search for lower electronic states (108 atoms): 95 s on 16 vCPUs (Intel Xeon).", "RPBE single point on a slab in our DFT code, with a search for lower electronic states (108 atoms): 35 s on 16 vCPUs (AMD EPYC).", "rev-vdW-DF2 single point on a slab in our DFT code, with a search for lower electronic states (113 atoms): 150 s on 32 vCPUs (AMD EPYC).", "rev-vdW-DF2 force constants of an adsorbate by finite differences in our DFT code (113 atoms): 1,364 s on 16 vCPUs (AMD EPYC).", "optB88-vdW single point on a slab in our DFT code, with a search for lower electronic states (113 atoms): 139 s on 32 vCPUs (AMD EPYC).", "RPBE single point on a slab in our DFT code, with a search for lower electronic states (113 atoms): 181 s on 32 vCPUs (AMD EPYC)."]}